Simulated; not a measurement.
{"material": "amorphous SiO₂/largely crystalline HfO₂ with an oxide layer of 75% Dy and 25% Nb", "family": "dipole layers between amorphous silica and largely crystalline hafnia", "design": {"dopant": "Dy", "codopant": "Nb", "share": 25}, "added_cations_1e14_per_cm2": {"Dy": 5.44, "Nb": 1.81}, "method": "Learned potentials made this structure. NEP89 quenched the two films, and PET-MAD relaxed them, and then, with every mass set to 25 u, melted the middle of the stack at 5000 K, held it at 3200 K for 4.5 ps, cooled it to 1400 K in 9 ps and then to 100 K, and relaxed it. r²SCAN in our DFT code at 500 eV (PAW, Γ point, dipole correction) then relaxed it for up to 12 steps, towards 0.12 eV/Å. Atoms tagged 0 stayed where the potentials put them, and those tagged 2 moved as one body. The undoped stacks' and crystalline oxides' values were calculated beforehand in our DFT code, with the same PAW files. A threshold shift is the vacuum step of a blank, which is the same stack with a layer of HfO₂, less this stack's. The learned potential is poor for open 4f shells, so it melted Y in place of Dy, and only the DFT relaxation tells the two apart. There Dy is trivalent, with its 4f electrons held in the core, so their levels are left out of the gap.", "check_against_measurements": "This method missed its check: for six elements, differences between mean shifts were 0.32 V off, where 0.25 was allowed and predicting no change gives 0.44. That supports a large change's direction, and not its size. The other quantities are unchecked. Measured with Dy alone, in other stacks: about −0.25 V from a 1 nm cap, of which an unknown share reached the interface (Van Elshocht et al., Journal of Vacuum Science and Technology B 27, 209, 2009). No measured shift was compared for Nb.", "limits": "There is no silicon channel, gate metal or fixed charge, and the layer was put at the interface by hand. The potentials have no explicit long-range electrostatics. PET-MAD's energies favour large dipoles more than r²SCAN's do, so it probably exaggerates differences between layers. The slab's free faces can set its gap. The melt's height is fixed by an assumed volume for each oxide, which the added thickness mostly repeats.", "note": "This is one small glass. Its step scatters from glass to glass by 0.6 to 1.2 V, depending on the layer, so only the mean of many is a prediction. A state's shares are as our DFT code divides it among the atoms, and another division would give other shares.", "caution": "Some of these results are doubtful; see the notes after them.", "zero_of_the_shifts": "The blank only adds HfO₂ to HfO₂, which should shift nothing, yet its vacuum step lies 0.26 ± 0.05 V from that of the stack with no layer, for an unknown cause. So the zero of these shifts is unsure by about that much, and those from the blank were mostly more negative than the measured ones.", "threshold_shift_of_all_cells_V": {"mean": -0.32, "standard_error": 0.066, "cells": 128, "mean_from_the_stack_with_no_layer": -0.056}, "r2SCAN": {"vacuum_step_hafnia_less_silica_eV": -0.765, "slab_gap_eV": 4.053, "highest_filled_state_shares": {"Si": 0.0, "O": 0.95, "Hf": 0.01, "Dy": 0.03, "Nb": 0.01}, "lowest_empty_state_shares": {"Si": 0.01, "O": 0.34, "Hf": 0.1, "Dy": 0.03, "Nb": 0.52}, "threshold_shift_V": -1.152, "largest_force_left_eV_per_angstrom": 0.098, "dopants": {"Dy": {"effective_coordination_number": 5.25, "oxygen_bond_angstrom": 2.261, "share_of_its_oxygens_on_Si": 0.32, "share_of_its_oxygens_on_Hf": 0.61}, "Nb": {"effective_coordination_number": 4.62, "oxygen_bond_angstrom": 1.907, "share_of_its_oxygens_on_Si": 0.3, "share_of_its_oxygens_on_Hf": 0.4}}, "Si_O_Si_bridges": 42, "oxygens_on_one_Si": 12, "O_O_bonds": 0}, "structure_from_the_learned_potentials": {"cell_angstrom": [10.5, 10.5, 29.0], "elements": "Si Si O O Si O Si O O O O O Si O O O Si O O O O Si O O Si O O O O O Si O O O O O O Si O O Si O O O Si O O O O O O Si O Si O O O Si O Si Si O Si Si Si Si Si O Si O Si O O O O Hf O Hf O O Hf O O Hf Hf Hf O Hf Hf O Hf O O O O O O O O Hf Hf O O O Hf Hf O Hf O O O O O Hf O O Hf Hf O O O Hf O O O O O Hf O O O Hf Hf O O O O Hf Hf Hf O O O O O Dy O O O Nb Dy O O O O O O O O Dy Dy Dy O Nb O Dy", "tags": "1110110010101001010011110011100110001110111001110010000001111010000001102221222211111211211112222121222122122211211222111121112111222122112121211111111111111111111111", "positions_angstrom": [[8.661, 5.923, 12.547], [0.349, 6.066, 10.381], [10.236, 2.242, 10.085], [8.092, 8.083, 7.587], [0.282, 3.133, 8.869], [0.472, 1.409, 13.069], [3.524, 4.917, 7.612], [3.116, 3.634, 6.668], [8.228, 10.18, 13.842], [4.098, 6.416, 5.12], [10.19, 5.831, 11.941], [0.769, 2.7, 5.691], [4.174, 0.332, 9.444], [2.774, 8.664, 6.09], [2.64, 6.227, 7.253], [7.778, 1.474, 9.385], [5.498, 5.743, 5.752], [0.396, 4.658, 9.494], [1.29, 6.825, 5.164], [4.812, 10.078, 5.684], [4.053, 5.386, 11.94], [4.686, 2.432, 12.554], [9.765, 7.207, 9.848], [6.239, 2.845, 12.997], [6.309, 0.128, 5.878], [5.06, 5.32, 7.259], [2.969, 9.372, 12.686], [4.479, 3.108, 11.107], [3.393, 4.599, 9.218], [6.863, 2.955, 7.322], [2.055, 2.389, 6.647], [5.129, 1.624, 9.074], [4.836, 9.707, 10.483], [10.346, 6.828, 7.506], [1.585, 2.335, 8.206], [8.13, 5.674, 8.6], [1.732, 6.721, 10.719], [8.943, 1.379, 10.45], [8.405, 1.869, 11.956], [6.619, 6.899, 5.696], [9.346, 2.195, 16.122], [3.04, 0.721, 10.596], [9.417, 10.404, 10.89], [3.594, 10.123, 8.119], [2.75, 7.057, 5.859], [7.578, 3.826, 10.652], [5.693, 5.31, 9.889], [4.852, 0.807, 12.55], [6.418, 1.572, 5.119], [9.166, 7.465, 5.265], [7.988, 2.072, 15.292], [3.431, 10.082, 6.513], [10.021, 4.987, 5.754], [7.791, 7.989, 5.979], [2.642, 0.963, 6.149], [6.151, 4.342, 5.145], [6.517, 0.387, 7.464], [4.354, 4.638, 10.539], [2.065, 5.136, 13.678], [3.657, 5.545, 13.54], [7.596, 3.257, 12.187], [9.66, 3.036, 7.674], [7.288, 5.32, 10.013], [9.029, 7.041, 8.426], [10.364, 6.546, 5.895], [6.956, 3.012, 5.688], [6.589, 1.735, 8.349], [8.534, 3.008, 5.292], [9.867, 3.431, 6.1], [6.788, 7.082, 16.192], [3.847, 10.266, 11.712], [7.341, 9.453, 5.426], [5.986, 7.439, 23.875], [8.378, 9.188, 21.867], [3.178, 0.438, 23.822], [4.395, 3.304, 15.88], [5.657, 2.189, 22.064], [9.795, 0.435, 22.353], [5.985, 0.439, 23.875], [3.129, 9.19, 21.865], [5.391, 7.284, 17.555], [1.376, 5.441, 18.42], [9.015, 5.006, 17.81], [3.53, 9.29, 19.703], [3.134, 1.929, 19.649], [7.13, 9.188, 23.452], [9.618, 0.444, 20.191], [5.593, 4.27, 18.744], [4.544, 7.439, 22.348], [9.807, 7.614, 20.162], [0.306, 9.377, 19.683], [0.042, 1.161, 15.751], [7.166, 3.75, 19.799], [5.657, 5.688, 22.063], [3.128, 2.19, 21.866], [0.736, 0.435, 23.878], [3.128, 5.692, 21.866], [4.504, 0.531, 20.27], [8.426, 3.94, 23.827], [2.903, 5.976, 19.702], [1.881, 5.686, 23.453], [5.985, 3.94, 23.876], [0.406, 9.187, 22.065], [0.616, 9.642, 17.688], [7.131, 5.688, 23.453], [1.881, 2.186, 23.453], [6.48, 6.19, 18.872], [7.13, 2.188, 23.453], [0.736, 3.937, 23.881], [3.176, 3.938, 23.821], [0.015, 8.917, 13.001], [2.465, 2.765, 16.108], [8.378, 2.19, 21.868], [5.536, 0.515, 17.722], [3.72, 7.941, 16.5], [3.178, 7.439, 23.824], [9.794, 7.436, 22.353], [4.545, 3.94, 22.349], [1.99, 7.92, 19.222], [3.937, 4.002, 20.141], [6.1, 4.191, 16.791], [0.138, 3.896, 18.195], [0.406, 5.686, 22.066], [9.837, 3.809, 20.061], [1.634, 8.035, 14.946], [8.463, 6.75, 13.886], [0.405, 2.187, 22.068], [1.699, 0.776, 16.919], [6.976, 10.151, 16.383], [1.899, 0.07, 20.072], [0.738, 7.436, 23.878], [1.882, 9.185, 23.452], [9.794, 3.936, 22.354], [9.635, 7.158, 16.367], [8.427, 7.439, 23.828], [8.427, 0.437, 23.826], [4.529, 2.533, 18.129], [8.377, 2.08, 19.702], [4.545, 0.44, 22.35], [6.557, 0.552, 14.684], [5.656, 9.189, 22.062], [9.236, 2.234, 17.781], [8.378, 5.69, 21.868], [4.256, 7.412, 20.246], [8.326, 4.374, 13.1], [1.158, 7.49, 16.955], [3.385, 0.285, 18.053], [4.086, 5.72, 18.105], [5.23, 1.52, 15.823], [9.805, 0.026, 12.778], [1.567, 7.382, 12.796], [10.088, 3.674, 15.826], [1.497, 2.302, 18.5], [2.703, 10.452, 15.43], [5.284, 9.09, 18.43], [4.59, 4.924, 14.692], [6.902, 1.112, 18.928], [3.698, 7.158, 13.669], [5.267, 9.467, 14.49], [8.426, 5.86, 19.675], [8.096, 5.256, 15.913], [1.383, 3.051, 14.256], [7.686, 6.275, 11.286], [3.488, 8.83, 14.831], [3.634, 2.774, 13.715], [8.304, 8.422, 15.369]]}, "structure_after_r2SCAN": {"cell_angstrom": [10.5, 10.5, 29.0], "elements": "Si Si O O Si O Si O O O O O Si O O O Si O O O O Si O O Si O O O O O Si O O O O O O Si O O Si O O O Si O O O O O O Si O Si O O O Si O Si Si O Si Si Si Si Si O Si O Si O O O O Hf O Hf O O Hf O O Hf Hf Hf O Hf Hf O Hf O O O O O O O O Hf Hf O O O Hf Hf O Hf O O O O O Hf O O Hf Hf O O O Hf O O O O O Hf O O O Hf Hf O O O O Hf Hf Hf O O O O O Dy O O O Nb Dy O O O O O O O O Dy Dy Dy O Nb O Dy", "tags": "1110110010101001010011110011100110001110111001110010000001111010000001102221222211111211211112222121222122122211211222111121112111222122112121211111111111111111111111", "positions_angstrom": [[8.916, 5.937, 12.488], [0.474, 6.129, 10.27], [10.229, 2.342, 10.07], [8.092, 8.083, 7.587], [0.303, 3.179, 8.841], [0.78, 1.407, 12.823], [3.524, 4.917, 7.612], [3.116, 3.634, 6.668], [8.655, 10.16, 13.728], [4.098, 6.416, 5.12], [10.407, 5.802, 11.829], [0.769, 2.7, 5.691], [4.238, 0.367, 9.379], [2.774, 8.664, 6.09], [2.64, 6.227, 7.253], [7.742, 1.491, 9.426], [5.498, 5.743, 5.752], [0.488, 4.714, 9.382], [1.29, 6.825, 5.164], [4.812, 10.078, 5.684], [4.067, 5.409, 11.856], [4.949, 2.451, 12.477], [9.807, 7.229, 9.819], [6.463, 2.867, 13.023], [6.309, 0.128, 5.878], [5.06, 5.32, 7.259], [3.341, 9.317, 12.577], [4.778, 3.161, 11.047], [3.468, 4.579, 9.21], [6.863, 2.955, 7.322], [2.055, 2.389, 6.647], [5.09, 1.702, 8.967], [5.051, 9.778, 10.333], [10.346, 6.828, 7.506], [1.585, 2.335, 8.206], [8.13, 5.674, 8.6], [1.862, 6.81, 10.515], [8.986, 1.401, 10.41], [8.551, 1.862, 11.951], [6.619, 6.899, 5.696], [9.761, 2.273, 15.892], [3.198, 0.725, 10.61], [9.52, 10.424, 10.729], [3.594, 10.123, 8.119], [2.75, 7.057, 5.859], [7.674, 3.852, 10.68], [5.788, 5.399, 9.887], [5.155, 0.836, 12.419], [6.418, 1.572, 5.119], [9.166, 7.465, 5.265], [8.396, 2.103, 15.084], [3.431, 10.082, 6.513], [10.021, 4.987, 5.754], [7.791, 7.989, 5.979], [2.642, 0.963, 6.149], [6.151, 4.342, 5.145], [6.517, 0.387, 7.464], [4.471, 4.665, 10.49], [2.339, 5.209, 13.726], [3.928, 5.562, 13.509], [7.807, 3.28, 12.203], [9.66, 3.036, 7.674], [7.372, 5.34, 10.048], [9.029, 7.041, 8.426], [10.364, 6.546, 5.895], [6.956, 3.012, 5.688], [6.589, 1.735, 8.349], [8.534, 3.008, 5.292], [9.867, 3.431, 6.1], [7.131, 7.128, 16.018], [4.141, 10.289, 11.628], [7.341, 9.453, 5.426], [6.493, 7.568, 23.602], [8.885, 9.317, 21.595], [3.686, 0.567, 23.55], [4.766, 3.322, 15.765], [6.164, 2.318, 21.791], [10.302, 0.564, 22.08], [6.492, 0.568, 23.602], [3.636, 9.319, 21.593], [5.794, 7.384, 17.408], [1.838, 5.554, 18.155], [9.473, 5.056, 17.561], [3.983, 9.4, 19.445], [3.575, 2.04, 19.423], [7.637, 9.317, 23.18], [10.101, 0.575, 19.932], [6.087, 4.363, 18.521], [5.051, 7.568, 22.076], [10.295, 7.725, 19.901], [0.764, 9.495, 19.452], [0.494, 1.283, 15.514], [7.671, 3.886, 19.572], [6.164, 5.817, 21.79], [3.635, 2.319, 21.593], [1.244, 0.564, 23.606], [3.635, 5.821, 21.593], [4.983, 0.653, 19.989], [8.934, 4.069, 23.554], [3.373, 6.078, 19.449], [2.389, 5.815, 23.18], [6.493, 4.069, 23.604], [0.914, 9.316, 21.792], [1.048, 9.742, 17.466], [7.638, 5.817, 23.181], [2.388, 2.315, 23.18], [6.948, 6.275, 18.645], [7.638, 2.317, 23.181], [1.243, 4.066, 23.608], [3.684, 4.068, 23.548], [0.424, 8.91, 12.678], [2.812, 2.836, 15.963], [8.885, 2.319, 21.596], [5.984, 0.62, 17.547], [4.093, 8.07, 16.396], [3.685, 7.568, 23.552], [10.301, 7.565, 22.081], [5.052, 4.069, 22.076], [2.447, 8.026, 19.015], [4.432, 4.12, 19.902], [6.573, 4.212, 16.574], [0.62, 3.996, 17.929], [0.913, 5.816, 21.794], [10.346, 3.944, 19.799], [2.008, 8.134, 14.775], [8.82, 6.782, 13.82], [0.912, 2.316, 21.795], [2.133, 0.861, 16.715], [7.386, 10.234, 16.216], [2.366, 0.186, 19.838], [1.245, 7.565, 23.605], [2.39, 9.314, 23.179], [10.301, 4.065, 22.081], [10.008, 7.299, 16.314], [8.934, 7.568, 23.555], [8.934, 0.566, 23.553], [4.953, 2.646, 17.894], [8.863, 2.212, 19.456], [5.052, 0.569, 22.077], [6.968, 0.595, 14.5], [6.163, 9.318, 21.79], [9.699, 2.322, 17.543], [8.885, 5.82, 21.595], [4.746, 7.507, 19.941], [8.571, 4.402, 13.081], [1.549, 7.588, 16.786], [3.824, 0.385, 17.814], [4.547, 5.769, 17.854], [5.633, 1.569, 15.625], [10.15, 0.0, 12.568], [1.975, 7.39, 12.633], [10.457, 3.757, 15.558], [1.929, 2.394, 18.317], [3.116, 10.554, 15.203], [5.761, 9.212, 18.233], [4.96, 4.904, 14.536], [7.371, 1.267, 18.704], [4.09, 7.164, 13.613], [5.667, 9.508, 14.336], [8.924, 5.978, 19.4], [8.442, 5.286, 15.723], [1.681, 3.048, 14.1], [7.839, 6.28, 11.307], [3.88, 8.892, 14.694], [3.868, 2.779, 13.59], [8.649, 8.474, 15.284]]}, "notes_on_the_results": {"known_limit": "Where our DFT code holds a lanthanide's 4f shell in the core, it uses pslibrary's PAW files with an added f projector. That projector was set by agreement with VASP, so a repeat in VASP isn't wholly independent. "}, "run_times": ["melt and quench of 2 cells with the learned potential PET-MAD, 64 runs (166 atoms): 2,020 to 5,031 s each on 4 vCPUs (AMD EPYC, Intel Xeon).", "r²SCAN relaxation in our DFT code, 128 runs (166 atoms): 117 to 952 s each on 16 vCPUs (AMD EPYC, Intel Xeon).", "HSE06 single point in our DFT code, 4 runs (166 atoms): 514 to 1,185 s each on 16 vCPUs (AMD EPYC, Intel Xeon)."]}